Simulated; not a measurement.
{"formula": "AgCrF6", "space_group": "P-1", "property": "refractive index and optical absorption", "method": {"name": "r²SCAN+U by independent particles, moved to HSE06's gap, without excitons, local fields, phonons or spin–orbit coupling", "program": "dft", "known_error": "We have no test on magnets, and in our tests on 54 other crystals with direct gaps over 1.2 eV, it missed the refractive index measured below the gap by 3% on average."}, "notes": ["The onsets share the error of HSE06's gap. In our tests on 44 magnetic insulators of 3d metals, HSE06 missed the measured gap, mostly an edge of absorption, by 0.7 eV on average, and was usually too wide.", "Coordinates of k are in the reciprocal axes of the conventional cell.", "The remaining notes are on the crystal's structure and ground state.", "r²SCAN+U can choose the wrong magnetic order, or give one to a crystal that really has none."], "caution": "Some of these results are doubtful; see the notes after them.", "structure": {"cell": {"a": 4.903, "b": 5.095, "c": 5.399, "alpha": 64.86, "beta": 88.52, "gamma": 60.37}, "sites": [["Ag", "1a", 0, 0, 0], ["Cr", "1f", 0.5, 0, 0.5], ["F", "2i", 0.1278, 0.1432, 0.2808], ["F", "2i", 0.2645, 0.1644, 0.7346], ["F", "2i", 0.4522, 0.4058, 0.287]], "relaxed_in": "r²SCAN+U (U = 1 eV on Cr)", "starting_structure": "a calculated one, made by putting other elements into a structure from the Materials Project or the Crystallography Open Database and relaxing it with the learned potential PET-OMat"}, "values": {"refractive_index_at_long_wavelengths": 1.92, "electronic_permittivity": 3.69, "refractive_index_at_589_nm": 2.12, "refractive_index_at_589_nm_by_polarisation": {"at 54° from b": 1.98, "at 39° from c": 2.11, "at 50° from a": 2.27}, "birefringence_at_long_wavelengths": 0.201, "birefringence_at_589_nm": 0.283, "abbe_number": null, "onset_of_direct_absorption_at_1_per_μm_eV": 2.57, "onset_above_band_gap_eV": 0.11, "onset_of_direct_absorption_at_10_per_μm_eV": 2.73, "direct_absorption_at_589_nm_per_μm": 0, "efficiency_of_an_ideal_solar_cell_0.5_μm_thick_by_direct_absorption_percent": 10.6}, "ground_state": {"method": "r²SCAN+U", "program": "dft", "energy_above_hull_meV_per_atom": 0, "magnetic_order": "ferrimagnetic"}, "notes_on_the_results": {"notes": ["Every transition is moved up by 1.84 eV, which makes the least direct gap 2.57 eV, as in HSE06. The band gap in HSE06 is 2.46 eV, and without phonons nothing is absorbed between the two.", "The transition across r²SCAN+U's least direct gap, at a point near k = (0.3, 0.38, 0.63), is weak: its Kane energy 2|p|²/m is 0.03 eV, as a mean over polarisations. No transition at that point up to 3.0 eV higher has a mean Kane energy of 1 eV.", "Some polarisation reaches 1 per μm at 2.57 eV, and at 2.67 eV all of them do, a spread of 0.10 eV. The first polarisation lies at 36° from c and the last at 36° from b, 79° apart.", "Up to 10 eV, the mean ε₂, smoothed, has 5 peaks, of which the lowest in energy and the most prominent are 5.1 at 3.2 eV, 1.2 at 4.3 eV, 2.7 at 5.2 eV and 3.1 at 7.0 eV.", "The mean index rises by 0.4230 from 656 to 486 nm, for an Abbe number of 2.7, which doesn't count, since the crystal absorbs at or near those wavelengths.", "Sunlight (AM1.5G) offers 6.8 mA/cm² above the band gap of 2.46 eV, of which a film 500 nm thick on a mirror, with no reflection at its front, absorbs 5.3 by direct transitions. With only the radiative loss of a perfect absorber with that gap, a film's efficiency would be 10.6%. That is as uncertain as the absorption near the edge.", "The shift exceeds the gap that it corrects, so the strength of the absorption near the edge is uncertain. Where that absorption is strong, the index is uncertain too, even at long wavelengths. In a magnet one shift for all transitions is crude, and those within an ion's own shell, which colour many such crystals, are missing.", "The remaining notes are on the crystal's structure and ground state.", "The crystal has moments on Ag, which has no U, and in our tests on such compounds the gap in r²SCAN+U was typically a third of HSE06's."]}, "run_times": {"this_property": ["HSE06 single point with band energies (8 atoms, 80 k-points, bands at 9 k-points, spin-polarised): 37 s on 16 vCPUs (AMD EPYC).", "r²SCAN+U single point with independent-particle optics, 2 runs (8 atoms, 384 k-points, spin-polarised): 34 s (1 k-point for the optics, 16 empty bands) and 3.0 min (29 empty bands) on 16 vCPUs (AMD EPYC).", "Together these used 68 vCPU-minutes."]}}